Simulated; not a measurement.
{"material": "Pd(111) on ZrO₂(111) (baddeleyite structure)", "family": "metal films on oxides and halides", "design": {"metal": "Pd(111)", "substrate": "ZrO2(111)"}, "interface": "Pd(111) on ZrO₂(111) (baddeleyite structure)", "metal_structure": "fcc", "model": "A clean film on a clean face, at 0 K. It is strained to a common cell with at least six of its atoms to a layer, and never to a smaller one or a multiple of that, even where the two lattices match, so it usually meets the face at many different sites. The work of adhesion is the work to part them, or twice the metal's surface energy if that is less. The contact angle follows from it by the Young–Dupré equation.", "method": "r²SCAN+rVV10 with PAW at 450 eV, in the DFT code. The learned potential PET-MAD searched for the face's reconstruction and the film's placing, and DFT relaxed the lowest that it found, with the ceramic's lower half held and the film's outer layers rigid. There is no dipole correction. Each material's crystal and surface energy, and an insulator's band edges, were calculated once beforehand, and aren't among this design's timed runs.", "check_against_measurements": {"summary": "The work of adhesion was compared with published wetting, mostly read at second hand (Harding 1970, Ogino 1973, Li 1992, Gladkikh 2015, and others). Nearly all is of liquid drops, whose works were divided by 0.78, the median ratio of the liquids' measured tensions to the calculated surface energies. On 46 pairs, changes were 0.73 J/m² off, against 0.84 for predicting none, but changes of substrate alone were no better than predicting none, and Fe, Co and Ni on silica came out about 1 J/m² too low. So the least change is supported only for a change of metal. A single contact angle, fitted to all pairs, does better, at 0.60. Pairs that reacted in the laboratory were left out, though some are allowed here, such as Ti on MgO. The angle was not scored, and the height and the barrier are unchecked. Three pairs that were found later, on Y₂O₃ and BaTiO₃, were missed by 0.4 to 0.6 J/m², and leave those figures nearly as they are. Only 16 of the listed crystals were compared, so the rest are unchecked, as are films of Sb, Bi and compounds.", "properties": {"work of adhesion": {"bar": "missed, with an error in a change of 0.73 J/m² where at most 0.45 was allowed, and 73% of signs right where 80% were needed", "least_change_taken_as_resolved": "0.8 J/m²"}}, "failed": {"a work of adhesion's change between two substrates": "an error in a change of 0.68 J/m², against a bar of 0.45 and 0.60 for predicting no change"}}, "work_of_adhesion_J_per_m2": 1.28, "work_to_part_J_per_m2": 1.28, "work_to_part_before_sides_relax_J_per_m2": 1.48, "work_to_part_by_PET_MAD_J_per_m2": 0.84, "contact_angle_degrees": 109, "metal_surface_energy_J_per_m2": 1.89, "ceramic_surface_energy_mean_of_both_faces_J_per_m2": 1.57, "first_layer_above_highest_ceramic_atom_angstrom": 1.75, "first_layer_to_nearest_ceramic_atom": {"Pd–O": {"least_angstrom": 2.02, "mean_angstrom": 2.55}, "Pd–Zr": {"least_angstrom": 2.87, "mean_angstrom": 3.15}}, "area_angstrom2": 98.8, "film_principal_strains": [0.0596, -0.0518], "angle_as_laid_between_film_shortest_in_plane_bond_and_face_shortest_repeat_degrees": 27.6, "k_mesh": [4, 2, 1], "electron_barrier_with_HSE06_edges_eV": 2.07, "ceramic_HSE06_gap_on_its_mesh_eV": 5.23, "barrier_range_over_the_middle_atoms_eV": 0.84, "barrier_definition": "The bulk's HSE06 conduction edge, lined up on the electrostatic potential at the slab's middle atoms, less the slab's r²SCAN+rVV10 Fermi level. The range is the span of those atoms' line-ups. That span is between single sites of a thin, relaxed slab, and isn't the mean's error. In 101 test designs the innermost atoms alone moved the mean by at most about 0.25 eV.", "bulk_HSE06_and_r2SCAN_edges_seconds_on_16_CPUs": 103, "structure_relaxed_by_PET_MAD": {"cell_angstrom": [[-3.144, 6.743, 0.0], [-11.512, -6.743, 0.0], [0.0, 0.0, 27.401]], "elements": ["O", "O", "O", "O", "O", "O", "O", "O", "Zr", "Zr", "Zr", "Zr", "Zr", "Zr", "Zr", "Zr", "O", "O", "O", "O", "O", "O", "O", "O", "O", "O", "O", "O", "O", "O", "O", "O", "Zr", "Zr", "Zr", "Zr", "Zr", "Zr", "Zr", "Zr", "O", "O", "O", "O", "O", "O", "O", "O", "O", "O", "O", "O", "O", "O", "O", "O", "Zr", "Zr", "Zr", "Zr", "Zr", "Zr", "Zr", "Zr", "O", "O", "O", "O", "O", "O", "O", "O", "Pd", "Pd", "Pd", "Pd", "Pd", "Pd", "Pd", "Pd", "Pd", "Pd", "Pd", "Pd", "Pd", "Pd", "Pd", "Pd", "Pd", "Pd", "Pd", "Pd", "Pd", "Pd", "Pd", "Pd", "Pd", "Pd", "Pd", "Pd", "Pd", "Pd", "Pd", "Pd", "Pd", "Pd", "Pd", "Pd", "Pd", "Pd", "Pd", "Pd", "Pd", "Pd", "Pd", "Pd", "Pd", "Pd", "Pd", "Pd", "Pd", "Pd", "Pd", "Pd", "Pd", "Pd", "Pd", "Pd", "Pd", "Pd", "Pd", "Pd"], "positions_angstrom": [[-4.007, 3.567, 5.5], [-8.192, -3.177, 5.5], [-8.403, 2.902, 5.769], [-12.588, -3.841, 5.769], [-3.177, -1.284, 5.839], [-10.505, -1.284, 5.839], [-6.686, -0.474, 6.024], [-14.014, -0.474, 6.024], [-4.341, 5.273, 6.437], [-8.526, -1.471, 6.437], [-4.935, -1.862, 6.503], [-12.264, -1.862, 6.503], [-2.982, 2.312, 6.693], [-10.31, 2.312, 6.693], [-6.967, 1.599, 6.773], [-11.151, -5.144, 6.773], [-1.545, 0.697, 7.093], [-8.874, 0.697, 7.093], [-4.898, 1.574, 7.156], [-9.082, -5.169, 7.156], [-2.702, 4.116, 7.619], [-6.886, -2.627, 7.619], [-7.02, 3.471, 7.751], [-11.204, -3.272, 7.751], [-4.719, -0.917, 8.326], [-12.047, -0.917, 8.326], [-4.878, 5.175, 8.499], [-9.062, -1.568, 8.499], [-6.898, 0.945, 8.73], [-11.082, -5.798, 8.73], [-2.964, 1.859, 8.908], [-10.292, 1.859, 8.908], [-4.876, 0.882, 9.282], [-12.204, 0.882, 9.282], [-1.451, 0.402, 9.359], [-8.779, 0.402, 9.359], [-6.757, 4.445, 9.516], [-10.941, -2.299, 9.516], [-3.305, 3.967, 9.646], [-7.475, -2.768, 9.64], [-5.187, 2.989, 9.995], [-9.355, -3.746, 9.988], [-5.477, -2.819, 10.21], [-12.804, -2.862, 10.184], [-3.302, -0.362, 10.387], [-10.646, -0.342, 10.381], [-3.475, 5.773, 10.558], [-7.666, -0.957, 10.552], [-1.179, 1.356, 11.204], [-8.48, 1.39, 11.171], [-5.442, 0.738, 11.305], [-12.813, 0.777, 11.296], [-3.287, 3.26, 11.728], [-7.466, -3.403, 11.732], [-6.675, 4.101, 11.83], [-10.833, -2.594, 11.786], [-8.58, 3.168, 12.218], [-12.753, -3.525, 12.191], [-5.167, 2.606, 12.198], [-9.354, -4.085, 12.163], [-0.052, -0.041, 12.388], [-7.38, -0.065, 12.379], [-3.85, -0.523, 12.436], [-11.213, -0.482, 12.427], [-5.734, -1.424, 12.825], [-13.071, -1.423, 12.697], [-1.845, -0.763, 13.007], [-9.2, -0.622, 13.016], [-7.01, 1.859, 13.133], [-11.208, -4.781, 13.117], [-4.079, 1.254, 13.4], [-11.338, 1.336, 13.265], [-23.013, -5.494, 15.281], [-25.615, -4.179, 15.142], [-20.736, -4.114, 15.102], [-23.292, -2.835, 15.089], [-22.76, -8.226, 15.176], [-18.434, -2.761, 15.152], [-20.989, -1.424, 15.022], [-20.467, -6.896, 15.107], [-16.107, -1.448, 15.016], [-18.664, -0.096, 15.281], [-18.2, -5.434, 15.187], [-13.797, -0.142, 15.206], [-16.397, 1.249, 15.236], [-15.823, -4.125, 15.122], [-13.496, -2.82, 15.032], [-22.018, -6.73, 17.443], [-24.6, -5.367, 17.445], [-19.754, -5.35, 17.406], [-22.302, -3.994, 17.436], [-24.868, -2.69, 17.39], [-17.438, -3.979, 17.432], [-20.021, -2.624, 17.396], [-22.571, -1.308, 17.358], [-15.159, -2.614, 17.295], [-17.705, -1.292, 17.423], [-20.332, 0.083, 17.404], [-12.819, -1.324, 17.442], [-15.398, 0.051, 17.439], [-18.0, 1.433, 17.476], [-15.692, 2.762, 17.407], [-21.028, -7.907, 19.654], [-23.611, -6.558, 19.654], [-18.726, -6.558, 19.654], [-21.309, -5.209, 19.654], [-23.892, -3.861, 19.654], [-16.423, -5.209, 19.654], [-19.006, -3.861, 19.654], [-21.589, -2.512, 19.654], [-14.121, -3.861, 19.654], [-16.704, -2.512, 19.654], [-19.287, -1.163, 19.654], [-11.818, -2.512, 19.654], [-14.401, -1.163, 19.654], [-16.984, 0.185, 19.654], [-14.682, 1.534, 19.654], [-22.937, -5.209, 21.901], [-25.52, -3.861, 21.901], [-20.635, -3.861, 21.901], [-23.218, -2.512, 21.901], [-22.657, -7.907, 21.901], [-18.332, -2.512, 21.901], [-20.915, -1.163, 21.901], [-20.354, -6.558, 21.901], [-16.03, -1.163, 21.901], [-18.613, 0.185, 21.901], [-18.052, -5.209, 21.901], [-13.727, 0.185, 21.901], [-16.31, 1.534, 21.901], [-15.749, -3.861, 21.901], [-13.447, -2.512, 21.901]]}, "structure_relaxed_by_DFT": {"cell_angstrom": [[-3.144, 6.743, 0.0], [-11.512, -6.743, 0.0], [0.0, 0.0, 27.401]], "elements": ["O", "O", "O", "O", "O", "O", "O", "O", "Zr", "Zr", "Zr", "Zr", "Zr", "Zr", "Zr", "Zr", "O", "O", "O", "O", "O", "O", "O", "O", "O", "O", "O", "O", "O", "O", "O", "O", "Zr", "Zr", "Zr", "Zr", "Zr", "Zr", "Zr", "Zr", "O", "O", "O", "O", "O", "O", "O", "O", "O", "O", "O", "O", "O", "O", "O", "O", "Zr", "Zr", "Zr", "Zr", "Zr", "Zr", "Zr", "Zr", "O", "O", "O", "O", "O", "O", "O", "O", "Pd", "Pd", "Pd", "Pd", "Pd", "Pd", "Pd", "Pd", "Pd", "Pd", "Pd", "Pd", "Pd", "Pd", "Pd", "Pd", "Pd", "Pd", "Pd", "Pd", "Pd", "Pd", "Pd", "Pd", "Pd", "Pd", "Pd", "Pd", "Pd", "Pd", "Pd", "Pd", "Pd", "Pd", "Pd", "Pd", "Pd", "Pd", "Pd", "Pd", "Pd", "Pd", "Pd", "Pd", "Pd", "Pd", "Pd", "Pd", "Pd", "Pd", "Pd", "Pd", "Pd", "Pd", "Pd", "Pd", "Pd", "Pd", "Pd", "Pd"], "positions_angstrom": [[-4.007, 3.567, 5.5], [-8.192, -3.177, 5.5], [-8.403, 2.902, 5.769], [-12.588, -3.841, 5.769], [-3.177, -1.284, 5.839], [-10.505, -1.284, 5.839], [-6.686, -0.474, 6.024], [-14.014, -0.474, 6.024], [-4.341, 5.273, 6.437], [-8.526, -1.471, 6.437], [-4.935, -1.862, 6.503], [-12.264, -1.862, 6.503], [-2.982, 2.312, 6.693], [-10.31, 2.312, 6.693], [-6.967, 1.599, 6.773], [-11.151, -5.144, 6.773], [-1.545, 0.697, 7.093], [-8.874, 0.697, 7.093], [-4.898, 1.574, 7.156], [-9.082, -5.169, 7.156], [-2.702, 4.116, 7.619], [-6.886, -2.627, 7.619], [-7.02, 3.471, 7.751], [-11.204, -3.272, 7.751], [-4.719, -0.917, 8.326], [-12.047, -0.917, 8.326], [-4.878, 5.175, 8.499], [-9.062, -1.568, 8.499], [-6.898, 0.945, 8.73], [-11.082, -5.798, 8.73], [-2.964, 1.859, 8.908], [-10.292, 1.859, 8.908], [-4.876, 0.882, 9.282], [-12.204, 0.882, 9.282], [-1.451, 0.402, 9.359], [-8.779, 0.402, 9.359], [-6.757, 4.445, 9.516], [-10.941, -2.299, 9.516], [-3.299, 3.97, 9.646], [-7.469, -2.772, 9.648], [-5.192, 2.987, 9.987], [-9.356, -3.748, 9.984], [-5.475, -2.811, 10.201], [-12.808, -2.854, 10.165], [-3.303, -0.357, 10.376], [-10.643, -0.341, 10.367], [-3.483, 5.766, 10.555], [-7.668, -0.966, 10.546], [-1.174, 1.361, 11.176], [-8.471, 1.395, 11.155], [-5.443, 0.729, 11.284], [-12.816, 0.764, 11.274], [-3.285, 3.249, 11.709], [-7.459, -3.433, 11.725], [-6.672, 4.108, 11.812], [-10.844, -2.604, 11.761], [-8.572, 3.171, 12.229], [-12.758, -3.536, 12.182], [-5.168, 2.607, 12.171], [-9.35, -4.094, 12.165], [-0.046, -0.042, 12.384], [-7.381, -0.065, 12.371], [-3.861, -0.522, 12.425], [-11.221, -0.51, 12.408], [-5.746, -1.426, 12.798], [-13.086, -1.442, 12.676], [-1.863, -0.719, 12.976], [-9.209, -0.619, 12.966], [-6.998, 1.86, 13.105], [-11.218, -4.788, 13.092], [-4.094, 1.264, 13.359], [-11.396, 1.292, 13.25], [-22.997, -5.482, 15.266], [-25.602, -4.159, 15.114], [-20.727, -4.114, 15.049], [-23.279, -2.829, 15.048], [-22.734, -8.202, 15.151], [-18.422, -2.775, 15.11], [-20.97, -1.433, 15.012], [-20.448, -6.885, 15.071], [-16.097, -1.453, 14.977], [-18.632, -0.131, 15.261], [-18.176, -5.444, 15.154], [-13.786, -0.13, 15.169], [-16.381, 1.256, 15.194], [-15.788, -4.138, 15.079], [-13.468, -2.814, 15.011], [-22.021, -6.725, 17.405], [-24.612, -5.363, 17.41], [-19.753, -5.35, 17.355], [-22.296, -3.989, 17.39], [-24.864, -2.692, 17.342], [-17.432, -3.985, 17.377], [-20.016, -2.625, 17.351], [-22.576, -1.309, 17.322], [-15.154, -2.628, 17.253], [-17.695, -1.307, 17.388], [-20.332, 0.076, 17.361], [-12.82, -1.326, 17.392], [-15.404, 0.037, 17.378], [-18.002, 1.425, 17.421], [-15.691, 2.758, 17.372], [-21.036, -7.901, 19.595], [-23.62, -6.552, 19.595], [-18.734, -6.552, 19.595], [-21.317, -5.204, 19.595], [-23.9, -3.855, 19.595], [-16.432, -5.204, 19.595], [-19.014, -3.855, 19.595], [-21.597, -2.506, 19.595], [-14.129, -3.855, 19.595], [-16.712, -2.506, 19.595], [-19.295, -1.158, 19.595], [-11.827, -2.506, 19.595], [-14.41, -1.158, 19.595], [-16.992, 0.191, 19.595], [-14.69, 1.54, 19.595], [-22.946, -5.204, 21.842], [-25.528, -3.855, 21.842], [-20.643, -3.855, 21.842], [-23.226, -2.506, 21.842], [-22.665, -7.901, 21.842], [-18.34, -2.506, 21.842], [-20.923, -1.158, 21.842], [-20.363, -6.552, 21.842], [-16.038, -1.158, 21.842], [-18.621, 0.191, 21.842], [-18.06, -5.204, 21.842], [-13.736, 0.191, 21.842], [-16.318, 1.54, 21.842], [-15.758, -3.855, 21.842], [-13.455, -2.506, 21.842]]}, "run_times": ["search of a film's placings with PET-MAD (132 atoms): 98 s on 16 vCPUs (AMD EPYC).", "r²SCAN+rVV10 relaxation of a slab, 5 runs (60 to 132 atoms): 47 to 242 s each on 16 vCPUs (AMD EPYC, Intel Xeon).", "r²SCAN+rVV10 levels of a slab (132 atoms): 118 s on 16 vCPUs (AMD EPYC)."]}